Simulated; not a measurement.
{"material": "Fd-3m ZnGa₂O₄(100) on Pm-3m RuAl(100)", "what": "A dielectric film's permittivity, and the inverse capacitance of its ideal interface, calculated in r²SCAN+rVV10", "check_against_measurements": "The interface capacitance from this method failed its check against measurements, so it is only an ideal, abrupt interface's and shouldn't be taken for a real device's. On six measured capacitors it did worse than guessing, being about 60 m²/F too low for two of amorphous Al₂O₃, for which sapphire stood in, and from 7 too low to 9 too high for the others. The permittivities were far better than guessing, but also missed the bars that were set beforehand: the static one through a few crystals with soft modes, and the electronic one narrowly.", "cell": {"method": "Both lattices are from r²SCAN+rVV10 in VASP, and the electrode is strained to fit the film. This is the pair's smallest fit, whose faces needn't be those that would grow. The learned potential PET-MAD, with D3's dispersion, relaxed 32 placings and chose the endings and how the two lie. r²SCAN+rVV10 in our DFT code then relaxed the stack to 0.01 eV/Å, within any symmetry that it nearly had, and with the electrode's last 3 Å held where that potential left it. The DFT runs have no spin. It wasn't searched for unstable modes, and nothing tests whether the two would react.", "film": {"bulk_lattice_lengths_A": [8.322, 8.322, 8.322], "atoms": 77, "thickness_between_outer_atoms_A": 23.2, "plane_at_the_interface_before_relaxing": "2 O and 1 Ga"}, "electrode": {"bulk_lattice_lengths_A": [2.979, 2.979, 2.979], "atoms": 32, "thickness_between_outer_atoms_A": 10.5, "plane_at_the_interface_before_relaxing": "4 Ru", "strain_in_the_plane": "−1.2% and −1.2%"}, "shortest_distance_across": "1.95 Å, from the electrode's Ru to the film's O"}, "definitions": "The permittivity is along the film's normal. For a film of thickness t, 1/C per area is t/(ε ε₀) plus this one interface's inverse capacitance, and a capacitor's other interface adds its own. t counts from where the film would begin if all its atoms had the density of its middle, and each Å by which that plane is moved into the film adds 11.29/ε m²/F. A negative value only means that the film acts thinner than t. The added oxide thickness is the same quantity in Å of SiO₂. The electrode's imperfect screening is included. A small part of that, the Fermi level's rise within its bands, was worked out from its levels outside the program. Here t counts from 1.21 Å above the electrode's highest atom. Our DFT code's own output counts t from the input's dielectric_boundary, midway between the two sides, and lacks that small part, so it prints another value.", "with_relaxed_ions": {"method": "r²SCAN+rVV10, on 5×5 k-points with 0.15 eV of Gaussian smearing. A charged sheet over the film draws in 3×10¹² holes per cm², and the values come from a straight line through the potential's change in the film. The ions relax in its field, at 0 K, with the film free along its normal and in shear but clamped in its plane. Constant forces cancel those that the first relaxation left. Electrons were tried first, with frozen ions, and gave no value.", "program": "Our DFT code (PAW, 500 eV)", "known_error": "The permittivity was a median of 4% from measurements at room temperature, on 39 crystals, but four of the five measured above 30 came out 18 to 110% too high. The inverse capacitance failed its check, and in trials on about 40 stacks a thicker film, a tighter relaxation or an electrode's finer k-mesh moved it by up to 0.8 m²/F, but for one that then fell into another structure.", "warnings": ["Some of these results are doubtful; see the notes after them."], "errors_from_the_lines_bend_and_any_leak_alone": {"permittivity": 0.1, "inverse_capacitance_m2_per_F": 0.2}, "static_permittivity": 10.5, "inverse_interface_capacitance_m2_per_F": -0.9, "added_oxide_thickness_A": -0.3, "notes_on_the_results": {"warnings": ["The gate stack's results may be inaccurate because the permittivity varies by 1.4% near the middle of the film. Use a thicker film of one material."]}}, "with_frozen_ions": {"method": "r²SCAN+rVV10, on 5×5 k-points with 0.15 eV of Gaussian smearing. A charged sheet over the film draws in 3×10¹² holes per cm², and the values come from a straight line through the potential's change in the film. The ions are frozen. Electrons were tried first, with frozen ions, and gave no value.", "program": "Our DFT code (PAW, 500 eV)", "known_error": "The permittivity was 5% too high on average, against 36 measured crystals. This inverse capacitance wasn't compared with measurements. A k-mesh twice as fine moved it by up to 0.3 m²/F on ten electrodes. VASP repeated it within 0.5 on five of the six stacks that had a value in both codes.", "errors_from_the_lines_bend_and_any_leak_alone": {"permittivity": 0.02, "inverse_capacitance_m2_per_F": 0.2}, "electronic_permittivity": 3.88, "inverse_interface_capacitance_m2_per_F": -0.9, "added_oxide_thickness_A": -0.3}, "bulk_crystal": {"method": "The dielectric response of the film's bulk crystal in r²SCAN+rVV10, along the film's normal, at 0 K and in a fixed cell", "program": "our DFT code", "known_error": "Against measurements, the electronic value was 5% too high on average (41 crystals). The static one was a median of 5% off (43), but up to 60% too high where a mode is soft, and over three times too high in rutile.", "pressure_at_this_lattice_GPa": -1.0, "static_permittivity": 10.5, "electronic_permittivity": 3.87}, "structure": {"about": "As relaxed above. The first 77 atoms are the film's.", "cell_in_the_plane_A": [[5.885, 0.0], [0.0, 5.885]], "symbols": "O Ga O Zn O O Ga Ga O O Zn O O Ga Ga O O Zn O O Ga Ga O O Zn O O Ga Ga O O Zn O O Ga Ga O O Zn O O Ga Ga O O Zn O O Ga Ga O O Zn O O Ga Ga O O Zn O O Ga Ga O O Zn O O Ga Ga O O Zn O Ga O Al Ru Al Ru Al Ru Al Ru Al Ru Al Ru Al Ru Al Ru Al Ru Al Ru Al Ru Al Ru Al Ru Al Ru Al Ru Al Ru", "positions_A": "4.43 0.40 40.86; 3.07 1.36 40.41; 1.69 2.43 40.48; 5.51 0.07 39.38; 3.10 4.23 38.53; 3.19 1.60 38.47; 1.60 3.00 38.68; 4.48 3.01 38.22; 5.97 1.69 38.33; 5.99 4.33 38.44; 3.13 5.82 37.40; 4.75 3.01 36.35; 1.51 3.00 36.52; 0.23 4.46 36.36; 0.22 1.52 36.37; 1.53 5.93 36.28; 4.76 5.91 36.28; 3.07 2.99 35.32; 0.21 1.38 34.39; 0.21 4.60 34.37; 4.61 0.04 34.30; 1.67 0.05 34.27; 3.14 4.60 34.20; 3.14 1.38 34.20; 0.20 2.99 33.25; 1.81 0.05 32.30; 4.48 0.05 32.32; 3.15 1.52 32.22; 3.14 4.46 32.21; 4.48 2.99 32.12; 1.81 2.99 32.12; 0.20 0.05 31.18; 3.15 4.32 30.24; 3.15 1.66 30.24; 1.67 2.99 30.14; 4.62 2.99 30.14; 0.20 1.66 30.05; 0.20 4.32 30.05; 3.15 0.05 29.11; 4.75 2.99 28.16; 1.54 2.99 28.16; 0.20 4.46 28.07; 0.20 1.52 28.07; 1.54 0.05 27.98; 4.75 0.05 27.98; 3.15 2.99 27.03; 0.20 1.38 26.09; 0.20 4.60 26.09; 4.62 0.05 25.99; 1.68 0.05 26.00; 3.15 4.60 25.91; 3.15 1.38 25.90; 0.21 2.99 24.96; 1.81 0.04 24.02; 4.48 0.05 24.01; 3.14 1.53 23.93; 3.15 4.46 23.93; 4.48 2.99 23.83; 1.81 3.00 23.83; 0.21 5.90 22.89; 3.15 4.32 21.94; 3.14 1.67 21.96; 1.68 3.00 21.83; 4.62 2.99 21.84; 6.11 1.64 21.79; 0.21 4.31 21.73; 3.21 0.07 20.87; 4.73 2.93 19.88; 1.51 2.93 19.83; 6.03 4.45 19.70; 0.21 1.44 19.86; 1.60 5.88 19.61; 4.81 5.95 19.72; 3.15 3.11 18.65; 5.92 4.23 17.81; 2.73 5.55 18.00; 2.99 1.47 17.63; 2.94 2.85 6.00; 1.46 4.32 7.30; 2.94 2.85 8.85; 1.46 4.31 10.35; 2.94 2.83 11.84; 1.48 4.32 13.34; 2.96 2.88 14.86; 1.37 4.26 16.39; 5.88 2.85 6.00; 4.41 4.32 7.30; 5.88 2.85 8.85; 4.40 4.32 10.36; 5.87 2.84 11.86; 4.38 4.33 13.33; 5.85 2.90 14.74; 4.46 4.30 16.49; 2.94 5.79 6.00; 1.46 1.37 7.30; 2.94 5.79 8.85; 1.46 1.38 10.35; 2.93 5.80 11.83; 1.48 1.37 13.39; 2.93 5.75 14.90; 1.36 1.43 16.25; 5.88 5.79 6.00; 4.41 1.37 7.30; 5.88 5.79 8.85; 4.41 1.37 10.35; 5.88 5.80 11.85; 4.39 1.36 13.38; 5.88 5.72 14.81; 4.55 1.40 16.27"}, "notes_on_the_results": {"warnings": ["At the interface, 1 O of the film's atoms lost at least half of their bonds within it."]}, "run_times": ["structure search with the learned potential PET-MAD and D3 (109 atoms): 268 s on 16 vCPUs (AMD EPYC).", "r²SCAN+rVV10 relaxation of the stack in our DFT code (109 atoms): 736 s on 16 vCPUs (AMD EPYC).", "r²SCAN+rVV10 gating of the stack with frozen ions in our DFT code, 2 runs (109 atoms): 655 to 683 s each on 16 vCPUs (AMD EPYC).", "r²SCAN+rVV10 gating of the stack with relaxed ions in our DFT code (109 atoms): 1,307 s on 32 vCPUs (AMD EPYC).", "r²SCAN+rVV10 dielectric response of the bulk crystal in our DFT code (14 atoms): 44 s on 16 vCPUs (AMD EPYC)."]}